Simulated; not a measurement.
{"film": "amorphous In–Ga–Zn oxide (In:Ga:Zn = 3:1:1)", "defect": "one added H", "series": "Added H atoms in amorphous In–Ga–Zn oxide (In:Ga:Zn = 3:1:1), from site to site", "method": "Plane-wave PAW DFT in our DFT code, at the one k-point (¼, ¼, ¼) and at the film's own fixed lattice. r²SCAN found the structures, with the middle of a smooth cutoff at 330 eV in the searches and then at 540 eV. HSE06, DD-PBE0 and HISS are single points at those structures, at 510 eV. DD-PBE0 has 1/ε∞ = 0.26 of exact exchange, by the film's calculated ε∞, and HISS is a double range-separated hybrid. An even number of electrons was relaxed without spin, and then tested for a lower magnetic state in r²SCAN, but in the hybrids only at saddles with a narrow gap. \"HSE06, relaxed\" is no single point, but has each structure converged again in HSE06. At each charge DFT relaxed starting structures about the site, and for a full shell that stayed there a learned potential proposed more. The lowest form at the site was taken, which needn't be the lowest in the cell. Where hops were searched, it then settled, step by step, into any lower minimum that it reaches with its electrons kept, either over less than 0.2 eV or, if that minimum is no hop away, by a way no higher than its lowest hop. Values are for the settled form unless they say otherwise. H was searched throughout one sphere, of radius 3.5 Å about an O, so its forms lie at different places. At +1 it's a hydroxyl. At −1 it was searched as H⁻ on metal, and separately as a hydroxyl beside two electrons that metals trap within 4.2 Å of the H, and a level takes the lower of those in each method unless it says otherwise. That second search mostly began by drawing two metals together as the O between them made way. It had no learned potential, hops or settling, so how fast its form arises is unknown, and charge 0 wasn't started from it. A formation energy has the Fermi level at the conduction edge, counts O from ½O₂ and H from ½H₂ at rest, and has Kumagai and Oba's correction for a charge's images. A level (q/q′) is the Fermi level at which those charges tie. Levels are counted from the same method's conduction edge in the perfect cell, with its atoms at rest, so a negative one is in the gap and a positive one in the band. That edge is at Γ, from a 2×2×2 mesh. Electrons that spread over more than a quarter of the atoms are the band's, and give no value. Atoms' shares and charges, lengths and harmonic wavenumbers are r²SCAN's. A free energy adds the ideal gas and three modes for each atom that comes or goes, and no other change in the film's vibrations or edges. To see whether the glass itself had relaxed, each full shell's form was undone, with any missing O put back in the best of up to 25 holes. A form one hop away wasn't, and may include such a gain. It's the end of one of the lowest few hops, and others may end lower. In, Ga and Zn count as bonded to O within 2.65, 2.35 and 2.5 Å, and to H within 2.45, 2.2 and 2.25. A bond to O is broken or made if it passes that by 0.15 Å on both sides. Coordinates are in Å from the O, the vacant site, the H or the middle of two H.", "film's_making": "The film is modelled by 8 cubic, periodic and stoichiometric cells of 168 atoms, with no surface and no hydrogen of their own. A learned potential cooled each from a melt, at 10 K/ps from 1,900 to 700 K, at no pressure. r²SCAN relaxed the cells to zero pressure, though a cube keeps a shear stress of about 1 GPa, and aged them: it put a vacancy (neutral, and +2) or a proton at each O, or a hydride beside each metal atom, relaxed, undid that and relaxed again, and kept any form that was over 0.04 eV lower with no O–O or metal–metal bond. A wider search can still find lower ones. A sputtered or ALD film isn't made so, and its structure may differ.", "known_errors": "At 34 sites r²SCAN's search was repeated with twice the effort and another seed. Of their 60 forms, 49 kept their energy within 0.05 eV. Seven came out lower, by up to 0.4 eV (about 30% of r²SCAN's gap), and four higher, by up to 0.75. Forms in five compositions were relaxed again in cells eight times as large, in r²SCAN at the lower cutoff and with no new search. Some bare vacancies then gave their electrons to the band, and fell by 0.4 to 1.5 eV (30% of r²SCAN's gap or more), so the small cell can hold forms that a film wouldn't. They were all three neutral ones whose filled level lay within 0.3 eV of the conduction edge, three of 13 from there to 0.7, and seven of nine at +1 within 0.6, but none of 13 deeper forms. With electrons kept at the defect, 39 levels moved by 0.05 eV (root mean square; 4% of that gap), and 81 formation energies by 0.06, but 20 others, in which more than five atoms move over 0.5 Å, by 0.18 (15%). At the same structures, 16 r²SCAN levels differed in VASP by 0.04 eV, and 40 formation energies by 0.07 (root mean squares; 3 and 5% of the gap). From each method's conduction edge, 29 levels lay on average 0.57 eV higher in r²SCAN than in the RPA with G₀W₀'s edge, and 0.40 higher in HSE06 (19 and 14% of G₀W₀'s gap). DD-PBE0's and HISS's differed from the RPA's by 2 and 5% of it (root mean squares), though their gaps are 17% wider. Those tests were made before the hydroxyl was searched at −1. With about twice the starts its energy stayed within 0.05 eV at 17 of 24 sites, fell at six, by up to 0.3 eV (about 25% of r²SCAN's gap), and rose at one, by 0.4. A site then also starts from the whole cell's other minima, which lowered about one in eight, by a median of 0.3 eV and up to 1.2. Others may be missed by as much. In cells eight times as large, 20 forms with two electrons trapped beside one H were relaxed again too. Five of the nine whose filled level lay over r²SCAN's conduction edge or within 0.3 eV of it gave them to the band, but none of 11 deeper ones. With their electrons kept, their levels moved by 0.05 eV (root mean square; 3% of r²SCAN's gap). With the hydroxyl, 13 r²SCAN levels differed in VASP by 0.02 eV (2% of the gap), and 11 lay on average 0.57 eV over the RPA's, HSE06's 0.36 over, DD-PBE0's 0.04 under and HISS's 0.06 over (19, 12, 1 and 2% of G₀W₀'s gap). The correction for images puts its whole charge at the H, which by a model of two point charges lowers its level by about 0.02 eV.", "lab_check": "We found no measured thermodynamic level or formation energy of this defect in an amorphous film, so those and their trends with composition are unchecked. r²SCAN and HSE06 make H a shallow donor in crystalline ZnO, In₂O₃ and β-Ga₂O₃, as H or muonium is observed to be, while DD-PBE0 and HISS put its (+1/−1) level 0.3 eV under β-Ga₂O₃'s conduction edge. In dense amorphous InGaZnO₄ each method makes the lowest H⁺ stabler than the lowest H⁻ up to the conduction edge, in all eight cells, and in HSE06 no neutral atom was stable at any of 58 sites, as measured carriers and muons imply. A hydroxyl beside two trapped electrons, which was searched after that check, is stabler than the cell's lowest H⁺ at the edge in one of them in DD-PBE0 and HISS, and in none in r²SCAN or HSE06. With no bar set, H⁻'s filled level there (at the 50 or so sites where it stood out from the valence band) was on average 27% shallower in HSE06 than a measured state that grows with H but may be OH's, and 3 to 6% deeper in HISS and DD-PBE0. Five of hydrogen's harmonic wavenumbers in crystalline ZnO and In₂O₃ were 5.3% from measured ones in r²SCAN (root mean square, with the stretches' anharmonicity taken out), which just misses our bar of 5%. HSE06's gap of amorphous InGaZnO₄ is 21% under measured ones, and DD-PBE0's and HISS's are 8 to 9% over.", "cell": {"atoms": "In42 Ga14 Zn14 O98", "side_Å": 13.0, "film's_density_g/cm³": 6.27}, "site": "cell 3, site 71, an O that was chosen at random, apart from its cell's others", "cell's_gap_eV": {"r²SCAN": 1.14, "HSE06": 2.22, "DD-PBE0": 3.01, "HISS": 3.12, "HSE06, relaxed": 2.33}, "calculated_static_permittivity_in_the_correction": 13.9, "charges": [{"charge": "+1", "starting_structures": "57, of which 15 went to another place or bonding", "hydrogen_is": "a hydroxyl", "hydrogen": [{"nearest_O_Å": 0.988, "next_O_Å": 1.73, "between_those_O_Å": 2.72, "nearest_O's_metals": "Zn at 1.97 Å (4 O), In at 2.20 Å (6 O)", "Bader_charge_e": 0.61}], "from_the_chosen_site_Å": 3.15, "film's_change": {"furthest_move": "Ga by 1.02 Å", "move_over_0.5_Å": "1 Ga and 1 O", "bonds_broken": "1 Ga–O", "bonds_made": "1 Ga–O"}, "atoms_within_3.5_Å_xyz": "H 0.00 0.00 0.00; O -0.61 0.19 -0.75; O 1.08 -0.35 1.31; Zn 0.06 -0.81 -2.31; In -0.07 2.27 -1.22; Ga -1.94 -1.64 0.83; O -1.75 -0.27 2.02; O -0.91 -2.60 -0.38; O 1.90 2.14 -0.34; In 2.48 -1.69 0.67; In 0.04 -0.33 3.09; In 2.40 1.36 1.48; O -0.94 2.94 0.56; O 0.93 1.03 -2.84; In -2.30 1.76 1.69; O 3.07 -0.68 -1.25", "H's_wavenumbers_cm⁻¹": [3262, 1056, 962], "formation_energy_eV": {"r²SCAN": -1.18, "HSE06": -1.06, "DD-PBE0": -0.72, "HISS": -0.73, "HSE06, relaxed": -1.01}, "of_which_the_images'_correction_in_r²SCAN_eV": 0.1, "to_add_for_a_free_energy_eV": {"for its H, against 0.05 bar of H₂": {"100 °C": 0.45}}}, {"charge": "0", "searched_without": "any start from the hydroxyl beside trapped electrons, which with one electron may be a form too, and the lowest", "starting_structures": "2, of which 2 gave electrons to the conduction band", "no_form": "r²SCAN found none here, and the hybrids weren't tried."}, {"charge": "−1", "searched_as": "H⁻ on metal", "starting_structures": "45, of which 19 gave electrons to the conduction band and 6 went to another place or bonding", "hydrogen_is": "H on metal", "hydrogen": [{"nearest_O_Å": 2.276, "its_metals": "In at 1.81 Å (4 O), Ga at 1.85 Å (4 O)", "Bader_charge_e": -0.43}], "from_the_chosen_site_Å": 2.92, "film's_change": {"furthest_move": "O by 0.43 Å", "bonds_broken": "1 In–O", "bonds_made": "1 In–O"}, "atoms_within_3.5_Å_xyz": "H 0.00 0.00 0.00; In 0.94 1.19 0.97; Ga -0.07 -1.85 0.00; O 1.35 -1.37 -1.21; O -1.92 -1.59 0.19; O -0.61 0.79 2.39; O 0.47 2.41 -0.90; In 1.55 0.88 -2.14; O -2.55 1.02 -0.71; O 0.39 -2.19 1.77; In -2.51 0.90 1.45; O 2.58 -0.10 1.64; O -0.24 0.62 -3.13; O 3.00 0.93 -0.68; In -1.37 2.13 -2.03", "H's_wavenumbers_cm⁻¹": [1571, 845, 810], "highest_filled_Kohn–Sham_level_with_over_8%_on_H,_where_near_or_over_the_valence_edge_eV": {"r²SCAN": -0.82, "HSE06": -1.64, "DD-PBE0": -2.41, "HISS": -2.42, "HSE06, relaxed": -1.68}, "formation_energy_eV": {"r²SCAN": 1.7, "HSE06": 1.6, "DD-PBE0": 1.26, "HISS": 1.29, "HSE06, relaxed": 1.56}, "of_which_the_images'_correction_in_r²SCAN_eV": 0.1, "to_add_for_a_free_energy_eV": {"for its H, against 0.05 bar of H₂": {"100 °C": 0.32, "250 °C": 0.44}}}, {"charge": "−1", "searched_as": "a hydroxyl beside two trapped electrons", "starting_structures": "97, of which 65 gave electrons to the conduction band, 15 went to another place or bonding and 2 trapped their charge elsewhere in the film", "hydrogen_is": "a hydroxyl", "hydrogen": [{"nearest_O_Å": 0.968, "next_O_Å": 2.37, "between_those_O_Å": 3.15, "nearest_O's_metals": "In at 2.14 Å (6 O), In at 2.17 Å (6 O)", "Bader_charge_e": 0.58}], "trapped_electrons": {"of_the_highest_filled_level": "In with 3 O has 25% (and gains 0.74 e), Zn with 4 O has 8% (and gains 0.13 e)", "closest_of_those_metals": "In–Zn at 2.61 Å, against 3.22 in the perfect film"}, "from_the_chosen_site_Å": 2.74, "film's_change": {"furthest_move": "In by 3.01 Å", "move_over_0.5_Å": "1 In, 1 Zn and 2 O", "bonds_broken": "4 In–O and 2 Zn–O", "bonds_made": "4 In–O and 1 Zn–O"}, "atoms_within_3.5_Å_xyz": "H 0.00 0.00 0.00; O -0.78 0.07 0.57; O 2.30 -0.54 0.23; In -0.97 -1.60 1.91; In -2.73 0.36 -0.33; O 0.13 -2.76 0.26; In 1.70 0.44 2.27; Ga -0.34 -2.48 -1.51; Zn 2.87 1.23 -0.31; O -2.11 -1.97 -1.30; O 0.87 -1.60 -2.63; O 0.19 2.01 -2.61; O 1.13 -1.61 2.73; In 2.14 -2.46 1.01; Zn 0.76 2.83 1.77; O -2.44 2.44 0.11", "H's_wavenumbers_cm⁻¹": [3697, 815, 591], "trapped_electrons'_Kohn–Sham_level_eV": {"r²SCAN": 0.24, "HSE06": -0.13, "DD-PBE0": -0.8, "HISS": -0.43, "HSE06, relaxed": -0.42}, "formation_energy_eV": {"r²SCAN": 1.44, "HSE06": 1.4, "DD-PBE0": 1.1, "HISS": 1.35, "HSE06, relaxed": 1.31}, "of_which_the_images'_correction_in_r²SCAN_eV": 0.07, "to_add_for_a_free_energy_eV": {"for its H, against 0.05 bar of H₂": {"100 °C": 0.43}}, "relaxed_at_+1,_in_r²SCAN_at_the_lower_cutoff": {"over_the_form_given_at_+1_eV": 1.2, "film's_furthest_atom_from_its_first_place_Å": 3.06}}], "level_(+1/−1)_from_the_conduction_edge_eV": {"r²SCAN": 1.31, "HSE06": 1.23, "DD-PBE0": 0.91, "HISS": 1.01, "HSE06, relaxed": 1.16}, "that_level_with_each_form_at_−1_eV": {"searched as H⁻ on metal": {"r²SCAN": 1.44, "HSE06": 1.33, "DD-PBE0": 0.99, "HISS": 1.01, "HSE06, relaxed": 1.28}, "searched as a hydroxyl beside two trapped electrons": {"r²SCAN": 1.31, "HSE06": 1.23, "DD-PBE0": 0.91, "HISS": 1.04, "HSE06, relaxed": 1.16}}, "stable_charge_at_the_conduction_edge,_before_any_hop": {"r²SCAN": "+1", "HSE06": "+1", "DD-PBE0": "+1", "HISS": "+1", "HSE06, relaxed": "+1"}, "those_methods_agree_on_it": true, "notes": ["In the second form at −1, in r²SCAN and HSE06, the highest filled level lies over the conduction edge or within 0.3 eV of it, so in a larger cell the band may take its electrons.", "In the second form at −1, the film doesn't go back once the defect is undone, but in r²SCAN stays 0.71 eV over where it began."], "note_on_the_runs": "A run of rough relaxations has up to four, with the time of all and the steps of the longest.", "run_times": ["rough r²SCAN relaxations of a search, in our DFT code, 32 runs (168 to 169 atoms): 65 to 646 s each on 8 vCPUs (AMD EPYC, Intel Xeon).", "relaxations with a learned potential, and not DFT, 2 runs (169 atoms): 6 s each on one shared H100.", "r²SCAN relaxation and single point, in our DFT code, 5 runs (168 to 169 atoms): 188 to 305 s each on 8 vCPUs (AMD EPYC).", "single points in HSE06, DD-PBE0, HISS, with the search for lower states, in our DFT code, 3 runs (168 to 169 atoms): 48 to 63 s each on one H200.", "HSE06 relaxation and single point, in our DFT code, 3 runs (168 to 169 atoms): 26 to 32 s each on one H200.", "r²SCAN force constants by finite differences, in our DFT code, 3 runs (169 atoms): 238 to 1,101 s each on 8 vCPUs (AMD EPYC, Intel Xeon).", "the molecule H₂ in each method, in our DFT code (2 atoms): 46 s on one H200.", "rough r²SCAN relaxations of a search, in our DFT code, 27 runs (168 to 169 atoms): 209 to 2,732 s each on 4 vCPUs (AMD EPYC, Intel Xeon).", "single points in HSE06, DD-PBE0, HISS, with the search for lower states, in our DFT code (169 atoms): 1,935 s on 16 vCPUs (Intel Xeon).", "HSE06 relaxation and single point, in our DFT code (169 atoms): 532 s on 16 vCPUs (AMD EPYC).", "single points in r²SCAN, HSE06, DD-PBE0, HISS, with the search for lower states, in our DFT code (168 atoms): 135 s on one H200.", "single points in HSE06, with the search for lower states, in our DFT code (168 atoms): 39 s on one H200."]}